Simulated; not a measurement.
{"formula": "LiB3O5", "space_group": "Pna2_1", "property": "the gap in a hybrid made for molecules, with unscreened exchange at long range", "method": {"name": "a long-range corrected hybrid, starting from the crystal as relaxed in r²SCAN", "program": "dft", "settings": {"hybrid": "LC-wPBE"}, "run_in": "LC-ωPBE", "as_run": ["The DFT code calculated the crystal as relaxed in r²SCAN, with no atom moved, in LC-ωPBE, which has no exact exchange at short range and 100% at long range, on PBE."], "in_general": "CAM-B3LYP (Yanai et al., 2004) and LC-ωPBE (Vydrov and Scuseria, 2006) lack a crystal's screening. Spin–orbit coupling and zero-point motion are left out. Allowing for those, in our tests CAM-B3LYP's gaps were 1 to 3 eV too wide in semiconductors and main-group oxides, and LC-ωPBE's 4 to 5, reaching 5 and 7 with partly filled d shells. CAM-B3LYP was within about 1 eV in alkali halides and alkaline-earth fluorides. The DFT code gives the levels and the moments. Our own scripts find the band edges, taking levels between the k-mesh's points from a like hybrid of shorter range."}, "notes": ["The DFT code calculated the crystal as relaxed in r²SCAN, with no atom moved, in LC-ωPBE, which has no exact exchange at short range and 100% at long range, on PBE."], "structure": {"cell": {"a": 8.384, "b": 7.346, "c": 5.188}, "sites": [["Li", "4a", 0.0826, 0.0684, 0], ["B", "4a", 0.0093, 0.6647, 0.1367], ["B", "4a", 0.1576, 0.7486, 0.7589], ["B", "4a", 0.1949, 0.4422, 0.9405], ["O", "4a", 0.0589, 0.7986, 0.9628], ["O", "4a", 0.0853, 0.5032, 0.141], ["O", "4a", 0.1164, 0.2941, 0.7932], ["O", "4a", 0.1601, 0.8733, 0.5635], ["O", "4a", 0.2405, 0.5901, 0.7595]], "relaxed_in": "r²SCAN", "starting_structure": "a measured one from the Crystallography Open Database"}, "values": {"band_gap_by_LC-ωPBE_in_eV": 14.09}, "notes_on_the_results": {"notes": ["Band gap (LC-ωPBE): 14.09 eV, direct, at Γ. r²SCAN's own gap is 7.16 eV, and direct."]}, "run_times": {"this_calculation": ["LC-ωPBE single point (36 atoms, 24 k-points): 81 s on 16 vCPUs (Intel Xeon).", "The DFT code, double-range-separated hybrid single point with band energies (36 atoms, 24 k-points, bands at 4 k-points): 71 s on 16 vCPUs (AMD EPYC).", "Together these used 41 vCPU-minutes."]}}